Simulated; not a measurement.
{"formula": "C14H14CuN4O6", "space_group": "P-1", "property": "orbital make-up of the electronic states", "method": {"name": "r²SCAN+rVV10, with Löwdin's projections of the states", "program": "our DFT code", "known_error": "In our tests on 61 crystals, our DFT code and VASP agreed within 0.05 eV on a centre and 1 point on a share nine times in ten, but another choice of orbitals often changes a share by 10 to 60% of itself, and typically moves a centre by 0.1 eV, or by 0.3 for an early metal's d and 0.7 for a metal's p."}, "notes": ["Our DFT code projects the states on free atoms' orbitals, made orthogonal by Löwdin's method, and our own script averages over energy, so counts and shares are approximate.", "A shell's centre is the mean energy of the middle 80% of its filled states, over all its element's atoms, and its marks are the means around their 10% and 90% points. Its count includes its share of the bonds, so a formally empty shell has one too.", "What a shell has below the lowest energy that is counted, as in the 2s bands of N, O and F, is left out, so its count can be short.", "Energies are from the valence-band top, and states are counted down to −12 eV. A shell may have gaps between its marks, so its centre is a mean and needn't be a level. Weight in a distant band can pull a mark far out, and the centre too.", "The shares of the highest filled and the lowest empty state are means over any states that are degenerate with them. Those within 0.3 eV can differ, since a flatter band nearby can outweigh that state.", "The rest of the states lies in shells that aren't named, such as most elements' outer s, or in no orbital, as between the atoms. Most metals' empty p shells aren't projected on, so their neighbours' counts and shares take in part of that weight.", "The remaining notes are on the crystal's structure and ground state.", "r²SCAN binds monovalent Cu in oxides too weakly against divalent Cu and the metal, by about 0.1 eV for each Cu atom in our test against measurement. So it makes Cu₂O unstable against CuO and Cu, though the real one is stable.", "Without a U, the gap in r²SCAN+rVV10 of a compound with moments on an open d shell can be several times too narrow.", "r²SCAN+rVV10 can choose the wrong magnetic order, or give one to a crystal that really has none."], "caution": "The crystal's structure or ground state is in some doubt; see the notes after the results.", "values": {"filled_shells": {"Cu 3d": {"electrons_per_atom": 9.2, "centre_eV": -2.13, "lower_mark_eV": -4.7, "upper_mark_eV": -0.5}, "C 2p": {"electrons_per_atom": 2.4, "centre_eV": -5.81, "lower_mark_eV": -9.1, "upper_mark_eV": -2.5}, "O 2p": {"electrons_per_atom": 4.6, "centre_eV": -4.51, "lower_mark_eV": -8.1, "upper_mark_eV": -1.2}, "N 2p": {"electrons_per_atom": 3.2, "centre_eV": -4.09, "lower_mark_eV": -7.6, "upper_mark_eV": -1.2}, "H 1s": {"electrons_per_atom": 0.7, "centre_eV": -5.72, "lower_mark_eV": -9.3, "upper_mark_eV": -3.0}}, "shares_within_0.3_eV_of_the_valence_band_top_percent": {"Cu 3d": 65, "O 2p": 27, "C 2p": 3, "the rest": 4}, "shares_within_0.3_eV_of_the_conduction_band_bottom_percent": {"O 2p": 39, "C 2p": 35, "Cu 3d": 22, "the rest": 3}, "shares_of_the_highest_filled_state_percent": {"Cu 3d": 61, "O 2p": 30, "C 2p": 4, "N 2p": 1, "the rest": 4}, "shares_of_the_lowest_empty_state_percent": {"Cu 3d": 46, "O 2p": 31, "C 2p": 17, "H 1s": 1, "the rest": 5}, "other_spins_edge_below_the_valence_band_top_eV": 0.41, "other_spins_edge_above_the_conduction_band_bottom_eV": 0.08, "top_and_bottom_have_opposite_spins": false}, "structure": {"cell": {"a": 5.875, "b": 7.974, "c": 8.51, "alpha": 78.41, "beta": 76.12, "gamma": 88.71}, "sites": [["Cu", "1a", 0, 0, 0], ["C", "2i", 0.1038, 0.7421, 0.5187], ["C", "2i", 0.1167, 0.3458, 0.9637], ["C", "2i", 0.1386, 0.6591, 0.9383], ["C", "2i", 0.2388, 0.5037, 0.9009], ["C", "2i", 0.2643, 0.9173, 0.249], ["C", "2i", 0.474, 0.5067, 0.8099], ["C", "2i", 0.4734, 0.1804, 0.5735], ["O", "2i", 0.0664, 0.9248, 0.2164], ["O", "2i", 0.2093, 0.2055, 0.9456], ["O", "2i", 0.245, 0.7994, 0.8953], ["N", "2i", 0.2955, 0.8362, 0.3931], ["N", "2i", 0.3332, 0.4914, 0.2657], ["H", "2i", 0.0431, 0.2711, 0.5347], ["H", "2i", 0.0504, 0.8091, 0.6213], ["H", "2i", 0.1621, 0.6149, 0.5643], ["H", "2i", 0.3494, 0.0901, 0.6649], ["H", "2i", 0.4209, 0.9793, 0.1607], ["H", "2i", 0.4138, 0.3107, 0.577], ["H", "2i", 0.4831, 0.1576, 0.4499]], "relaxed_in": "r²SCAN+rVV10", "starting_structure": "a measured one from the Crystallography Open Database"}, "ground_state": {"method": "r²SCAN+rVV10", "program": "our DFT code", "energy_above_hull_meV_per_atom": 275, "magnetic_order": "ferromagnetic", "kind_of_order_is_decided_in_this_method": false}, "notes_on_the_results": {"notes": ["The remaining notes are on the crystal's structure and ground state.", "Its volume ends 6% smaller than in the measured structure from which it began. The calculation leaves out thermal and zero-point expansion.", "The magnetic order is undecided, since the lowest states are too close to rank with confidence.", "The gap depends on the order: in r²SCAN+rVV10 and on the same k-points, another state, with opposed spins and no net moment, has a gap that is 0.13 eV wider."]}, "run_times": {"this_property": ["Our DFT code, r²SCAN+rVV10 single point with density of states (39 atoms, 60 k-points, 490-point k-mesh for the density of states, spin-polarised): 2.6 min on 16 vCPUs (AMD EPYC)."]}}